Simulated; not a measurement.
{"formula": "LiBa4Pu3O12", "space_group": "C2/m", "property": "band gap", "method": {"name": "HSE06, without phonons or spin–orbit coupling", "program": "dft", "known_error": "We have no test on such magnets, and in our tests on four magnetic dioxides of actinides HSE06 missed the measured gap by 0.3 eV on average."}, "notes": ["The least direct gap is taken within one spin.", "Spin–orbit coupling, which is left out, splits a partly filled f shell, and may change this gap markedly.", "Coordinates of k are in the reciprocal axes of the conventional cell.", "The remaining notes are on the crystal's structure and ground state.", "A partly filled 5f shell has several states in r²SCAN, and a calculation can end in one that is up to 0.1 eV per atom above the lowest, with another gap and another ranking of the magnetic orders. An order of the 5f electrons can distort a crystal far more here than it really does: in our tests it strained a cubic one by 3.5%.", "r²SCAN puts the filled 5f levels of plutonium too high and the empty ones too low, so the real gap may be much wider than r²SCAN's, as it was by 1.5 to 2 eV in our tests of three dioxides.", "r²SCAN can choose the wrong magnetic order, or give one to a crystal that really has none."], "caution": "The crystal's structure or ground state is in some doubt; see the notes after the results.", "structure": {"cell": {"a": 8.616, "b": 12.264, "c": 7.468, "beta": 125.13}, "sites": [["Li", "2a", 0, 0, 0], ["Ba", "2c", 0, 0, 0.5], ["Ba", "2d", 0, 0.5, 0.5], ["Ba", "4e", 0.25, 0.25, 0], ["Pu", "2b", 0, 0.5, 0], ["Pu", "4f", 0.25, 0.25, 0.5], ["O", "4h", 0, 0.2203, 0.5], ["O", "4i", 0.2438, 0, 0.9487], ["O", "8j", 0.0876, 0.3733, 0.2461], ["O", "8j", 0.1597, 0.1357, 0.2681]], "relaxed_in": "r²SCAN", "starting_structure": "a calculated one from the Alexandria database"}, "values": {"band_gap_eV": 2.58, "gap_type": "indirect", "valence_top_at": "Γ", "conduction_bottom_at": "zone-boundary point k = (0, 1, 0.5)", "least_direct_gap_eV": 2.69, "least_direct_gap_at": "Γ", "band_gap_with_spin_orbit_eV": null}, "ground_state": {"method": "r²SCAN", "program": "dft", "energy_above_hull_meV_per_atom": 0, "band_gap_eV": 0.9, "band_gap_with_spin_orbit_eV": 0.9, "magnetic_order": "ferrimagnetic", "kind_of_order_is_decided_in_this_method": false}, "notes_on_the_results": {"notes": ["Both edges belong to the majority spin.", "HSE06 with spin–orbit coupling isn't set up here for magnets. The change that the coupling makes in r²SCAN would leave a gap of 2.58 eV, but what it does to this partly filled shell there needn't hold in HSE06.", "The remaining notes are on the crystal's structure and ground state.", "The crystal's relaxation began in space group Im-3m with 20 atoms in the primitive cell, and didn't keep that symmetry.", "The ground state's moments on plutonium are the spins alone, without the orbital moments that spin–orbit coupling brings. The real moments on plutonium, and their order, may be quite different, or they may vanish.", "The magnetic order is undecided, since the lowest states are too close to rank with confidence.", "The gap depends on the order: in r²SCAN and on the same k-points, another state, with opposed spins and no net moment, has a gap that is 0.30 eV wider."]}, "run_times": {"this_property": ["HSE06 single point with band energies, 2 runs (20 atoms, 3×3×3 k-mesh, bands at 5 k-points, spin-polarised): 7.1 to 32 min each on 16 vCPUs (AMD EPYC).", "PBEsol+U single point, 2 runs (20 atoms, 8 k-points, spin-polarised): 14 to 24 s each on 4 vCPUs (AMD EPYC).", "PBEsol+U search for the lowest filling of the orbitals (20 atoms, 8 k-points, spin-polarised, light settings): 1.9 min on 4 vCPUs (AMD EPYC).", "Together these used 10 vCPU-hours."]}}